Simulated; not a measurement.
{"material": "amorphous SiO₂/largely crystalline HfO₂ with an oxide layer of 75% Mg and 25% Ge", "family": "dipole layers between amorphous silica and largely crystalline hafnia", "design": {"dopant": "Ge", "codopant": "Mg", "share": 75}, "added_cations_1e14_per_cm2": {"Ge": 1.81, "Mg": 5.44}, "method": "Learned potentials made this structure. NEP89 quenched the two films, and PET-MAD relaxed them, and then, with every mass set to 25 u, melted the middle of the stack at 5000 K, held it at 3200 K for 4.5 ps, cooled it to 1400 K in 9 ps and then to 100 K, and relaxed it. r²SCAN at 500 eV (PAW, Γ point, dipole correction) then relaxed it for up to 12 steps, towards 0.12 eV/Å. Atoms tagged 0 stayed where the potentials put them, and those tagged 2 moved as one body. The undoped stacks' and crystalline oxides' values were calculated beforehand in the DFT code, with the same PAW files. A threshold shift is the vacuum step of a blank, which is the same stack with a layer of HfO₂, less this stack's.", "check_against_measurements": "This method missed its check: for six elements, differences between mean shifts were 0.32 V off, where 0.25 was allowed and predicting no change gives 0.44. That supports a large change's direction, and not its size. The other quantities are unchecked. No measured shift was compared for Ge.", "limits": "There is no silicon channel, gate metal or fixed charge, and the layer was put at the interface by hand. The potentials have no explicit long-range electrostatics. PET-MAD's energies favour large dipoles more than r²SCAN's do, so it probably exaggerates differences between layers. The slab's free faces can set its gap. The melt's height is fixed by an assumed volume for each oxide, which the added thickness mostly repeats.", "note": "This is one small glass. Its step scatters from glass to glass by 0.6 to 1.2 V, depending on the layer, so only the mean of many is a prediction. A state's shares are as the DFT code divides it among the atoms, and another division would give other shares.", "zero_of_the_shifts": "The blank only adds HfO₂ to HfO₂, which should shift nothing, yet its vacuum step lies 0.26 ± 0.05 V from that of the stack with no layer, for an unknown cause. So the zero of these shifts is unsure by about that much, and those from the blank were mostly more negative than the measured ones.", "threshold_shift_of_all_cells_V": {"mean": -0.305, "standard_error": 0.086, "cells": 127, "mean_from_the_stack_with_no_layer": -0.042}, "r2SCAN": {"vacuum_step_hafnia_less_silica_eV": -1.342, "slab_gap_eV": 4.173, "highest_filled_state_shares": {"O": 0.94, "Si": 0.04, "Hf": 0.0, "Ge": 0.0, "Mg": 0.01}, "lowest_empty_state_shares": {"O": 0.43, "Si": 0.01, "Hf": 0.53, "Ge": 0.02, "Mg": 0.01}, "threshold_shift_V": -0.228, "largest_force_left_eV_per_angstrom": 0.109, "dopants": {"Ge": {"effective_coordination_number": 3.96, "oxygen_bond_angstrom": 1.749, "share_of_its_oxygens_on_Si": 0.0, "share_of_its_oxygens_on_Hf": 1.0}, "Mg": {"effective_coordination_number": 4.0, "oxygen_bond_angstrom": 2.028, "share_of_its_oxygens_on_Si": 0.68, "share_of_its_oxygens_on_Hf": 0.64}}, "Si_O_Si_bridges": 38, "oxygens_on_one_Si": 20, "O_O_bonds": 0}, "structure_from_the_learned_potentials": {"cell_angstrom": [10.5, 10.5, 28.0], "elements": "O Si Si O O Si Si O O Si O O O O O O Si Si O O O O O Si O O O O O Si O O Si Si Si O O O O O Si O Si O O Si O Si O O O O O O Si Si Si O Si O Si O O O O O Si Si Si O O O O O O O Hf O O Hf Hf O Hf O Hf O O Hf O O O Hf O O Hf O Hf O O Hf O O O O Hf O O O Hf Hf O O O Hf O Hf O Hf O O O Hf O Hf O Hf O O O Hf O O Hf O O Hf O Hf O O O Hf O O Ge O Mg O O O O O Mg Mg Mg O O O Mg Ge Mg O", "tags": "011101101001001000001100111100000101100011010011010001100011010011011000122121121211212112122221111211222212211222212111211221121211122122112122111111111111111111", "positions_angstrom": [[3.617, 1.126, 7.302], [7.506, 1.275, 13.782], [5.42, 3.13, 12.449], [7.711, 0.36, 10.02], [2.63, 7.328, 5.475], [7.805, 4.979, 12.203], [1.519, 1.854, 15.244], [6.095, 4.151, 5.712], [7.238, 5.902, 13.448], [1.507, 3.139, 6.098], [9.418, 0.23, 5.929], [1.961, 8.314, 9.892], [2.141, 4.634, 5.859], [0.182, 6.115, 5.921], [2.84, 1.526, 9.756], [10.441, 2.784, 5.765], [6.279, 2.517, 5.902], [1.749, 6.162, 6.251], [7.219, 9.412, 6.78], [8.988, 1.961, 7.852], [1.499, 2.602, 19.192], [6.619, 2.537, 9.74], [2.459, 2.173, 5.201], [8.832, 9.543, 6.881], [6.516, 4.094, 11.756], [4.854, 8.836, 10.946], [8.506, 8.197, 10.17], [5.097, 7.422, 13.303], [9.32, 8.074, 6.485], [2.61, 7.685, 8.57], [4.846, 8.746, 6.242], [6.202, 2.205, 7.501], [6.778, 5.261, 6.702], [8.962, 9.737, 9.942], [9.443, 6.507, 6.857], [9.243, 2.568, 10.364], [6.294, 1.726, 12.676], [1.699, 2.822, 7.692], [9.465, 6.393, 8.488], [7.808, 2.2, 5.45], [1.561, 7.647, 11.309], [5.607, 6.304, 10.764], [3.26, 8.761, 6.018], [0.186, 6.859, 10.989], [5.09, 1.649, 5.185], [9.194, 1.832, 6.227], [1.433, 1.659, 12.036], [6.195, 6.779, 14.34], [9.324, 9.931, 8.38], [8.383, 5.713, 10.884], [3.969, 6.852, 8.884], [2.619, 8.9, 7.496], [6.53, 4.688, 8.202], [6.784, 10.476, 14.385], [2.926, 1.566, 11.402], [3.077, 2.262, 8.329], [6.088, 8.315, 7.148], [6.265, 6.781, 6.658], [9.283, 6.767, 10.087], [8.964, 1.087, 13.057], [3.602, 1.123, 5.671], [3.798, 0.296, 12.008], [8.343, 5.433, 6.358], [1.749, 6.509, 7.858], [1.641, 8.898, 12.414], [10.088, 10.051, 11.028], [5.746, 3.326, 8.579], [8.205, 1.948, 9.382], [5.138, 7.522, 9.91], [5.972, 8.356, 8.78], [3.092, 10.142, 5.168], [4.138, 3.494, 8.429], [3.932, 9.318, 14.879], [0.324, 7.941, 20.808], [0.373, 9.692, 22.763], [2.994, 4.9, 16.602], [1.739, 9.69, 21.288], [7.719, 2.421, 14.932], [0.566, 4.388, 17.496], [6.988, 2.683, 21.307], [0.698, 8.046, 18.54], [5.576, 0.938, 20.818], [3.746, 8.854, 12.768], [3.924, 0.059, 17.43], [9.579, 4.434, 22.399], [3.022, 2.343, 15.235], [8.431, 9.688, 22.829], [0.457, 0.965, 18.665], [9.547, 6.988, 17.836], [8.099, 4.433, 21.02], [2.451, 7.966, 17.137], [6.987, 6.184, 21.306], [3.174, 9.688, 22.823], [8.433, 6.188, 22.828], [1.738, 2.689, 21.286], [6.266, 0.885, 17.074], [2.382, 9.845, 16.308], [8.936, 1.338, 17.954], [8.999, 4.111, 12.853], [6.991, 9.685, 21.302], [9.702, 9.625, 19.003], [1.66, 9.843, 19.055], [5.617, 2.684, 22.779], [5.572, 4.433, 20.82], [1.737, 6.19, 21.288], [2.854, 7.941, 21.004], [9.734, 6.1, 15.396], [8.102, 7.935, 21.015], [9.578, 7.936, 22.398], [5.681, 4.491, 18.74], [7.944, 9.381, 16.74], [5.573, 7.929, 20.82], [8.432, 2.683, 22.832], [9.58, 0.937, 22.397], [5.618, 6.182, 22.779], [9.235, 8.114, 15.65], [0.322, 4.439, 20.807], [4.985, 1.243, 18.7], [7.059, 7.907, 15.102], [5.818, 3.749, 16.827], [0.375, 2.69, 22.764], [0.142, 10.318, 12.952], [6.703, 2.636, 19.06], [4.321, 4.438, 22.401], [5.617, 9.686, 22.77], [2.3, 4.424, 18.451], [1.593, 6.264, 19.141], [2.856, 0.938, 21.002], [5.334, 8.124, 17.23], [4.321, 7.937, 22.401], [4.165, 5.804, 18.632], [6.808, 9.777, 19.165], [7.435, 2.598, 16.952], [2.852, 4.442, 21.005], [0.374, 6.188, 22.765], [5.87, 9.628, 15.981], [0.327, 0.943, 20.807], [4.322, 0.936, 22.399], [9.714, 8.938, 13.967], [4.057, 2.977, 18.749], [8.104, 0.936, 21.012], [3.939, 6.676, 16.852], [3.175, 2.689, 22.815], [3.175, 6.191, 22.82], [9.805, 5.437, 17.06], [5.215, 6.02, 15.4], [9.311, 3.962, 14.754], [2.866, 6.908, 11.969], [1.286, 1.148, 16.809], [0.308, 2.727, 14.695], [6.847, 6.056, 19.166], [8.574, 4.219, 16.773], [5.751, 0.252, 10.983], [4.52, 5.77, 12.236], [6.136, 7.845, 18.93], [0.332, 8.98, 16.598], [4.127, 2.731, 11.518], [4.761, 4.111, 13.537], [4.23, 3.856, 15.431], [8.256, 10.195, 18.243], [10.058, 2.652, 12.062], [1.482, 0.281, 14.542]]}, "structure_after_r2SCAN": {"cell_angstrom": [10.5, 10.5, 28.0], "elements": "O Si Si O O Si Si O O Si O O O O O O Si Si O O O O O Si O O O O O Si O O Si Si Si O O O O O Si O Si O O Si O Si O O O O O O Si Si Si O Si O Si O O O O O Si Si Si O O O O O O O Hf O O Hf Hf O Hf O Hf O O Hf O O O Hf O O Hf O Hf O O Hf O O O O Hf O O O Hf Hf O O O Hf O Hf O Hf O O O Hf O Hf O Hf O O O Hf O O Hf O O Hf O Hf O O O Hf O O Ge O Mg O O O O O Mg Mg Mg O O O Mg Ge Mg O", "tags": "011101101001001000001100111100000101100011010011010001100011010011011000122121121211212112122221111211222212211222212111211221121211122122112122111111111111111111", "positions_angstrom": [[3.617, 1.126, 7.302], [7.514, 1.325, 13.629], [5.425, 3.184, 12.346], [7.729, 0.378, 10.021], [2.63, 7.328, 5.475], [7.801, 5.021, 12.118], [1.536, 1.942, 15.057], [6.095, 4.151, 5.712], [7.234, 5.948, 13.352], [1.507, 3.139, 6.098], [9.418, 0.23, 5.929], [1.952, 8.318, 9.88], [2.141, 4.634, 5.859], [0.182, 6.115, 5.921], [2.849, 1.505, 9.731], [10.441, 2.784, 5.765], [6.279, 2.517, 5.902], [1.749, 6.162, 6.251], [7.219, 9.412, 6.78], [8.988, 1.961, 7.852], [1.515, 2.721, 18.986], [6.6, 2.51, 9.732], [2.459, 2.173, 5.201], [8.832, 9.543, 6.881], [6.55, 4.105, 11.665], [4.826, 8.876, 10.895], [8.505, 8.227, 10.181], [5.097, 7.501, 13.226], [9.32, 8.074, 6.485], [2.61, 7.685, 8.57], [4.846, 8.746, 6.242], [6.202, 2.205, 7.501], [6.778, 5.261, 6.702], [8.969, 9.754, 9.928], [9.443, 6.507, 6.857], [9.234, 2.621, 10.339], [6.277, 1.768, 12.561], [1.699, 2.822, 7.692], [9.465, 6.393, 8.488], [7.808, 2.2, 5.45], [1.538, 7.668, 11.3], [5.598, 6.332, 10.769], [3.26, 8.761, 6.018], [0.165, 6.878, 10.984], [5.09, 1.649, 5.185], [9.194, 1.832, 6.227], [1.446, 1.724, 11.974], [6.214, 6.851, 14.227], [9.324, 9.931, 8.38], [8.35, 5.74, 10.794], [3.969, 6.852, 8.884], [2.619, 8.9, 7.496], [6.53, 4.688, 8.202], [6.799, 10.51, 14.205], [2.941, 1.607, 11.362], [3.077, 2.262, 8.329], [6.088, 8.315, 7.148], [6.265, 6.781, 6.658], [9.279, 6.8, 10.065], [8.971, 1.14, 12.922], [3.602, 1.123, 5.671], [3.81, 0.35, 11.974], [8.343, 5.433, 6.358], [1.749, 6.509, 7.858], [1.632, 8.94, 12.37], [10.153, 10.089, 10.931], [5.746, 3.326, 8.579], [8.208, 1.962, 9.375], [5.128, 7.539, 9.903], [5.972, 8.356, 8.78], [3.092, 10.142, 5.168], [4.138, 3.494, 8.429], [3.928, 9.395, 14.776], [0.348, 8.068, 20.592], [0.397, 9.82, 22.547], [2.975, 5.024, 16.404], [1.763, 9.818, 21.072], [7.725, 2.478, 14.764], [0.558, 4.487, 17.308], [7.012, 2.811, 21.091], [0.69, 8.161, 18.346], [5.6, 1.066, 20.602], [3.727, 8.909, 12.7], [3.948, 0.171, 17.285], [9.603, 4.562, 22.183], [3.032, 2.444, 15.052], [8.456, 9.816, 22.612], [0.462, 1.096, 18.469], [9.536, 7.097, 17.673], [8.123, 4.561, 20.804], [2.431, 8.075, 16.957], [7.012, 6.312, 21.09], [3.198, 9.816, 22.607], [8.457, 6.315, 22.612], [1.762, 2.817, 21.07], [6.282, 0.986, 16.878], [2.392, 9.962, 16.188], [8.952, 1.462, 17.754], [9.026, 4.199, 12.759], [7.015, 9.813, 21.086], [9.711, 9.75, 18.83], [1.67, 9.97, 18.823], [5.642, 2.811, 22.563], [5.596, 4.561, 20.604], [1.762, 6.318, 21.072], [2.878, 8.068, 20.788], [9.775, 6.197, 15.231], [8.126, 8.063, 20.799], [9.602, 8.064, 22.182], [5.696, 4.615, 18.532], [7.961, 9.494, 16.561], [5.597, 8.057, 20.604], [8.456, 2.811, 22.616], [9.604, 1.065, 22.181], [5.642, 6.31, 22.563], [9.236, 8.199, 15.482], [0.346, 4.567, 20.591], [5.01, 1.374, 18.511], [7.088, 7.977, 14.972], [5.815, 3.818, 16.639], [0.399, 2.817, 22.548], [0.157, 10.402, 12.845], [6.725, 2.763, 18.862], [4.345, 4.565, 22.185], [5.641, 9.814, 22.553], [2.303, 4.54, 18.254], [1.602, 6.383, 18.933], [2.88, 1.066, 20.786], [5.333, 8.227, 17.059], [4.345, 8.064, 22.185], [4.165, 5.906, 18.429], [6.828, 9.907, 18.959], [7.447, 2.697, 16.757], [2.876, 4.57, 20.788], [0.398, 6.315, 22.549], [5.88, 9.729, 15.824], [0.351, 1.071, 20.59], [4.346, 1.064, 22.183], [9.709, 9.008, 13.806], [4.072, 3.098, 18.562], [8.129, 1.064, 20.796], [3.926, 6.799, 16.674], [3.199, 2.817, 22.599], [3.199, 6.318, 22.604], [9.796, 5.548, 16.901], [5.238, 6.094, 15.288], [9.358, 4.08, 14.631], [2.83, 6.926, 11.964], [1.288, 1.279, 16.624], [0.323, 2.802, 14.48], [6.868, 6.174, 18.947], [8.56, 4.338, 16.596], [5.768, 0.3, 10.918], [4.471, 5.827, 12.214], [6.193, 7.972, 18.719], [0.313, 9.098, 16.43], [4.118, 2.789, 11.441], [4.78, 4.177, 13.431], [4.24, 3.946, 15.304], [8.284, 10.321, 18.048], [10.099, 2.744, 12.01], [1.508, 0.36, 14.404]]}, "run_times": ["melt and quench of 2 cells with the learned potential PET-MAD, 64 runs (162 atoms): 1,965 to 5,062 s each on 4 vCPUs (AMD EPYC, Intel Xeon).", "r²SCAN relaxation, 128 runs (162 atoms): 95 to 1,274 s each on 16 vCPUs (AMD EPYC, Intel Xeon).", "HSE06 single point, 3 runs (162 atoms): 422 to 584 s each on 16 vCPUs (AMD EPYC)."]}